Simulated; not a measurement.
{"formula": "Pb2RuO5", "space_group": "I4mm", "property": "effective masses", "method": {"name": "r²SCAN+rVV10 without spin–orbit coupling or phonons, as the bare bands' conductivity masses, averaged over each edge's carriers at 300 K", "program": "The DFT code and BoltzTraP2 26.3.1"}, "notes": ["A carrier's mass is the harmonic mean over directions.", "The distance to the next band is the least at one k-point, among the states within 0.1 eV of the edge.", "Spin–orbit coupling on its heavy atoms can change the masses markedly.", "Coordinates of k are in the reciprocal axes of the conventional cell."], "caution": "Some of these results are doubtful; see the notes after them.", "values": {"electron_mass_mₑ": 4.7, "electron_masses_by_direction_mₑ": {"in the ab plane": 4.9, "along c": 4.2}, "electron_density_of_states_mass_mₑ": 8.4, "effective_density_of_conduction_states_at_300_K_per_cm3": 6.1e+20, "conduction_bottom_at": "near k = (0.21, 0, 1)", "distance_to_the_next_conduction_band_eV": 0.0, "hole_mass_mₑ": 4.0, "hole_masses_by_direction_mₑ": {"in the ab plane": 3.2, "along c": 7.6}, "hole_density_of_states_mass_mₑ": 3.6, "effective_density_of_valence_states_at_300_K_per_cm3": 1.7e+20, "valence_top_at": "zone-boundary point k = (0, 0, 1)", "distance_to_the_next_valence_band_eV": 1.27}, "structure": {"cell": {"a": 5.739, "c": 8.485}, "sites": [["Pb", "4b", 0, 0.5, 0], ["Ru", "2a", 0, 0, 0.2175], ["O", "2a", 0, 0, 0.4171], ["O", "8c", 0.2168, 0.2168, 0.1408]], "relaxed_in": "r²SCAN+rVV10", "starting_structure": "a calculated one from the Alexandria database"}, "ground_state": {"method": "r²SCAN+rVV10", "program": "dft", "energy_above_hull_meV_per_atom": 116, "magnetic_order": "none"}, "notes_on_the_results": {"notes": ["The gap of these bands, 1.04 eV, is well under HSE06's with spin–orbit coupling, 2.05, but HSE06 can overstate the gaps of such compounds, so either may be the nearer.", "The remaining notes are on the crystal's structure and ground state.", "At its size, the gap in r²SCAN+rVV10 is typically 20 to 40% too narrow, by our tests, and can be under half the real one."], "on_the_method": {"known_error": "We have no test on bands as narrow as its electrons' and holes', whose masses depend strongly on the functional, and whose real carriers often hop as small polarons."}}, "run_times": {"this_property": ["r²SCAN+rVV10 single point with band energies, 3 runs (8 atoms, 75 k-points): from 9 s (bands at 1 k-point) to 14 s (bands at 40 k-points) on 4 vCPUs (Intel Xeon), summing to 34 s.", "r²SCAN+rVV10 single point with band energies, 3 runs (8 atoms, 75 k-points): from 13 s (bands at 203 k-points) to 24 s (bands at 320 k-points) on 16 vCPUs (Intel Xeon), summing to 52 s.", "BoltzTraP2, band interpolation and Boltzmann transport (8 atoms, 3 bands, 235 irreducible k-points): 8 s on 4 vCPUs (AMD EPYC).", "Together these used 17 vCPU-minutes."]}}